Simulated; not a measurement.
{"material": "amorphous SiO₂/largely crystalline HfO₂ with an oxide layer of 50% B and 50% V", "family": "dipole layers between amorphous silica and largely crystalline hafnia", "design": {"dopant": "B", "codopant": "V", "share": 50}, "added_cations_1e14_per_cm2": {"B": 3.63, "V": 3.63}, "method": "Learned potentials made this structure. NEP89 quenched the two films, and PET-MAD relaxed them, and then, with every mass set to 25 u, melted the middle of the stack at 5000 K, held it at 3200 K for 4.5 ps, cooled it to 1400 K in 9 ps and then to 100 K, and relaxed it. r²SCAN at 500 eV (PAW, Γ point, dipole correction) then relaxed it for up to 12 steps, towards 0.12 eV/Å. Atoms tagged 0 stayed where the potentials put them, and those tagged 2 moved as one body. The undoped stacks' and crystalline oxides' values were calculated beforehand in the DFT code, with the same PAW files. A threshold shift is the vacuum step of a blank, which is the same stack with a layer of HfO₂, less this stack's.", "check_against_measurements": "This method missed its check: for six elements, differences between mean shifts were 0.32 V off, where 0.25 was allowed and predicting no change gives 0.44. That supports a large change's direction, and not its size. The other quantities are unchecked. No measured shift was compared for B. No measured shift was compared for V.", "limits": "There is no silicon channel, gate metal or fixed charge, and the layer was put at the interface by hand. The potentials have no explicit long-range electrostatics. PET-MAD's energies favour large dipoles more than r²SCAN's do, so it probably exaggerates differences between layers. The slab's free faces can set its gap. The melt's height is fixed by an assumed volume for each oxide, which the added thickness mostly repeats.", "note": "This is one small glass. Its step scatters from glass to glass by 0.6 to 1.2 V, depending on the layer, so only the mean of many is a prediction. A state's shares are as the DFT code divides it among the atoms, and another division would give other shares.", "zero_of_the_shifts": "The blank only adds HfO₂ to HfO₂, which should shift nothing, yet its vacuum step lies 0.26 ± 0.05 V from that of the stack with no layer, for an unknown cause. So the zero of these shifts is unsure by about that much, and those from the blank were mostly more negative than the measured ones. This layer's mean shift is negative from the blank and positive from the stack with no layer, so the calculation doesn't show which way it moves a threshold.", "threshold_shift_of_all_cells_V": {"mean": -0.164, "standard_error": 0.074, "cells": 119, "mean_from_the_stack_with_no_layer": 0.111}, "r2SCAN": {"vacuum_step_hafnia_less_silica_eV": -1.963, "slab_gap_eV": 1.919, "highest_filled_state_shares": {"O": 0.93, "Si": 0.07, "Hf": 0.0, "V": 0.0, "B": 0.0}, "lowest_empty_state_shares": {"O": 0.26, "Si": 0.0, "Hf": 0.04, "V": 0.7, "B": 0.0}, "threshold_shift_V": 1.013, "largest_force_left_eV_per_angstrom": 0.068, "dopants": {"B": {"effective_coordination_number": 2.96, "oxygen_bond_angstrom": 1.371, "share_of_its_oxygens_on_Si": 0.17, "share_of_its_oxygens_on_Hf": 0.75}, "V": {"effective_coordination_number": 3.84, "oxygen_bond_angstrom": 1.721, "share_of_its_oxygens_on_Si": 0.06, "share_of_its_oxygens_on_Hf": 0.69}}, "Si_O_Si_bridges": 44, "oxygens_on_one_Si": 7, "O_O_bonds": 0}, "structure_from_the_learned_potentials": {"cell_angstrom": [10.5, 10.5, 29.0], "elements": "O O O O Si O O Si O O O Si O O Si O O Si O O O O O O O O O O Si O Si O Si O O Si O Si O O O O Si O Si O O Si O O Si Si Si O O Si O O O O O Si Si O Si Si O Si Si Si O O O O O O O O O O Hf Hf Hf Hf Hf O Hf O O Hf Hf O O O O O O O O Hf O O O Hf Hf O Hf O O Hf Hf O Hf O O Hf O O O O O O Hf O O Hf Hf Hf O O Hf Hf Hf O Hf O O O O O O O O O O V O O O O B B O O O O O V B O V B O O V O O O", "tags": "010000101011000010001100101101100111011101101010101010001111111000110110212121212221211122121222221122121221111222212111122112112111222211111221111111111111111111111111", "positions_angstrom": [[1.927, 1.31, 7.519], [4.173, 9.211, 11.504], [3.949, 4.829, 5.747], [0.362, 1.265, 5.398], [1.901, 1.433, 5.886], [4.692, 8.739, 5.263], [7.235, 4.521, 12.878], [2.369, 4.428, 5.877], [0.742, 0.015, 14.219], [0.579, 6.617, 7.321], [3.43, 7.475, 15.718], [6.516, 3.143, 13.326], [9.398, 4.539, 7.098], [5.057, 4.369, 7.948], [8.849, 8.543, 5.943], [2.846, 0.21, 5.371], [0.883, 9.401, 11.876], [0.757, 1.27, 8.635], [10.086, 7.746, 5.222], [2.122, 8.178, 5.742], [7.332, 2.034, 12.457], [8.765, 5.608, 11.041], [7.41, 8.107, 5.31], [7.438, 3.297, 8.324], [5.232, 2.802, 10.005], [5.612, 6.641, 6.557], [4.665, 7.874, 9.326], [0.413, 6.536, 12.035], [5.364, 5.053, 6.517], [1.085, 1.521, 12.13], [4.37, 2.696, 11.386], [6.166, 9.104, 7.381], [8.04, 3.655, 6.847], [2.859, 3.214, 11.162], [0.204, 5.273, 9.438], [8.734, 8.281, 9.098], [9.86, 1.13, 7.83], [0.347, 0.192, 12.683], [4.409, 1.132, 11.72], [0.789, 2.482, 9.659], [2.357, 2.89, 5.324], [9.261, 0.273, 12.309], [7.258, 5.44, 11.532], [6.804, 4.389, 6.036], [1.297, 2.788, 11.18], [1.598, 4.3, 7.333], [2.234, 7.965, 10.214], [5.981, 8.136, 6.074], [6.665, 10.173, 11.7], [1.528, 5.65, 5.123], [5.179, 10.382, 11.084], [9.491, 1.085, 6.243], [6.08, 3.841, 9.112], [8.904, 10.156, 5.792], [3.611, 9.394, 7.569], [0.962, 7.053, 5.804], [5.428, 7.768, 13.714], [10.167, 8.242, 9.78], [7.405, 8.358, 9.813], [1.063, 10.381, 9.455], [6.485, 4.958, 10.194], [7.707, 0.487, 12.626], [3.786, 7.87, 10.691], [8.875, 8.168, 7.517], [4.966, 9.235, 8.46], [0.256, 5.11, 7.836], [6.612, 6.826, 12.002], [10.35, 5.374, 11.032], [3.306, 9.262, 5.97], [0.998, 9.008, 10.325], [5.237, 10.468, 9.458], [8.444, 2.309, 6.023], [2.511, 6.68, 23.815], [2.447, 0.352, 20.188], [2.507, 1.43, 23.818], [2.335, 2.805, 19.263], [6.009, 9.12, 23.874], [9.439, 0.371, 20.181], [4.256, 1.47, 21.864], [7.408, 10.447, 14.152], [9.51, 5.308, 22.344], [4.26, 2.723, 23.448], [0.76, 7.972, 23.446], [2.09, 9.388, 18.63], [7.758, 7.973, 23.445], [6.956, 3.208, 19.208], [9.602, 9.801, 18.016], [7.236, 7.232, 16.237], [7.758, 1.472, 21.863], [0.76, 2.722, 23.446], [0.712, 1.783, 19.821], [2.51, 9.12, 23.877], [8.006, 0.673, 17.924], [0.761, 4.194, 22.058], [0.755, 1.471, 21.862], [2.51, 3.871, 23.875], [9.508, 6.677, 23.816], [7.757, 6.722, 21.861], [0.889, 9.37, 16.856], [1.591, 0.476, 15.911], [6.008, 6.679, 23.816], [9.51, 3.868, 23.869], [0.631, 5.052, 18.477], [2.512, 0.058, 22.349], [7.198, 1.03, 15.957], [6.009, 1.43, 23.818], [6.009, 5.309, 22.345], [9.522, 5.892, 20.254], [8.199, 5.344, 18.188], [7.096, 8.36, 14.585], [2.909, 4.644, 18.407], [7.759, 9.445, 22.058], [6.009, 0.059, 22.348], [9.51, 9.117, 23.869], [6.01, 3.87, 23.872], [7.626, 6.653, 19.715], [4.257, 6.72, 21.859], [9.566, 3.011, 19.632], [6.031, 9.691, 16.025], [0.492, 0.802, 18.154], [6.094, 5.207, 20.139], [4.259, 4.193, 22.058], [4.259, 7.971, 23.446], [9.574, 3.482, 16.969], [8.311, 8.023, 18.312], [7.76, 2.723, 23.446], [4.097, 1.467, 19.352], [0.869, 6.793, 19.758], [4.259, 9.443, 22.059], [2.534, 8.162, 20.187], [7.703, 1.467, 19.737], [4.3, 7.275, 19.72], [9.511, 0.058, 22.346], [0.763, 9.445, 22.059], [2.51, 5.308, 22.345], [7.759, 4.195, 22.057], [0.187, 8.658, 19.302], [9.114, 1.574, 15.691], [2.528, 5.569, 20.203], [1.884, 7.221, 17.924], [9.601, 5.306, 14.064], [9.51, 1.426, 23.818], [0.758, 6.719, 21.861], [4.648, 3.495, 19.146], [0.863, 7.02, 14.992], [2.138, 6.709, 16.2], [5.89, 0.652, 20.12], [6.531, 2.599, 14.864], [0.872, 2.334, 15.927], [3.015, 0.619, 17.76], [10.047, 2.448, 16.135], [5.905, 3.992, 19.463], [8.81, 7.828, 13.723], [6.129, 7.899, 19.968], [5.361, 1.138, 17.402], [4.361, 5.963, 18.31], [4.238, 6.756, 11.791], [9.54, 4.358, 18.433], [5.377, 7.114, 12.527], [8.615, 9.126, 16.31], [4.551, 10.157, 16.828], [8.016, 8.046, 16.955], [4.125, 8.956, 18.146], [0.364, 3.989, 11.68], [10.185, 6.718, 13.695], [5.016, 3.378, 12.706], [2.508, 5.021, 16.465], [3.528, 10.418, 15.483]]}, "structure_after_r2SCAN": {"cell_angstrom": [10.5, 10.5, 29.0], "elements": "O O O O Si O O Si O O O Si O O Si O O Si O O O O O O O O O O Si O Si O Si O O Si O Si O O O O Si O Si O O Si O O Si Si Si O O Si O O O O O Si Si O Si Si O Si Si Si O O O O O O O O O O Hf Hf Hf Hf Hf O Hf O O Hf Hf O O O O O O O O Hf O O O Hf Hf O Hf O O Hf Hf O Hf O O Hf O O O O O O Hf O O Hf Hf Hf O O Hf Hf Hf O Hf O O O O O O O O O O V O O O O B B O O O O O V B O V B O O V O O O", "tags": "010000101011000010001100101101100111011101101010101010001111111000110110212121212221211122121222221122121221111222212111122112112111222211111221111111111111111111111111", "positions_angstrom": [[1.927, 1.31, 7.519], [4.184, 9.27, 11.508], [3.949, 4.829, 5.747], [0.362, 1.265, 5.398], [1.901, 1.433, 5.886], [4.692, 8.739, 5.263], [7.093, 4.767, 12.882], [2.369, 4.428, 5.877], [0.492, 0.358, 14.175], [0.579, 6.617, 7.321], [3.25, 8.132, 15.658], [6.39, 3.363, 13.243], [9.398, 4.539, 7.098], [5.057, 4.369, 7.948], [8.849, 8.543, 5.943], [2.846, 0.21, 5.371], [0.74, 9.493, 11.929], [0.757, 1.27, 8.635], [10.086, 7.746, 5.222], [2.122, 8.178, 5.742], [7.253, 2.295, 12.364], [8.708, 5.681, 11.024], [7.41, 8.107, 5.31], [7.438, 3.297, 8.324], [5.234, 2.795, 9.971], [5.612, 6.641, 6.557], [4.638, 7.899, 9.351], [0.315, 6.662, 11.982], [5.364, 5.053, 6.517], [1.097, 1.61, 12.019], [4.291, 2.777, 11.296], [6.166, 9.104, 7.381], [8.04, 3.655, 6.847], [2.806, 3.334, 11.008], [0.174, 5.325, 9.433], [8.715, 8.398, 9.081], [9.86, 1.13, 7.83], [0.236, 0.378, 12.605], [4.271, 1.218, 11.669], [0.714, 2.55, 9.589], [2.357, 2.89, 5.324], [9.176, 0.53, 12.156], [7.18, 5.58, 11.47], [6.804, 4.389, 6.036], [1.252, 2.895, 11.086], [1.598, 4.3, 7.333], [2.187, 8.056, 10.279], [5.981, 8.136, 6.074], [6.6, 10.387, 11.634], [1.528, 5.65, 5.123], [5.099, 10.495, 11.037], [9.491, 1.085, 6.243], [6.082, 3.843, 9.095], [8.904, 10.156, 5.792], [3.611, 9.394, 7.569], [0.962, 7.053, 5.804], [5.4, 7.82, 13.664], [10.14, 8.33, 9.772], [7.396, 8.566, 9.796], [1.077, 10.443, 9.517], [6.45, 4.98, 10.166], [7.631, 0.748, 12.516], [3.744, 7.937, 10.706], [8.875, 8.168, 7.517], [4.966, 9.235, 8.46], [0.256, 5.11, 7.836], [6.511, 6.989, 11.816], [10.292, 5.453, 11.012], [3.306, 9.262, 5.97], [0.946, 9.08, 10.383], [5.16, 10.516, 9.417], [8.444, 2.309, 6.023], [2.232, 7.355, 23.688], [2.18, 0.992, 20.056], [2.228, 2.106, 23.691], [2.079, 3.413, 19.103], [5.73, 9.795, 23.746], [9.189, 1.023, 20.061], [3.977, 2.145, 21.736], [7.322, 10.73, 14.041], [9.231, 5.984, 22.216], [3.98, 3.398, 23.321], [0.481, 8.647, 23.318], [1.835, 9.994, 18.522], [7.479, 8.648, 23.318], [6.691, 3.831, 19.074], [9.365, 10.427, 17.949], [7.065, 7.737, 16.231], [7.479, 2.148, 21.736], [0.48, 3.397, 23.319], [0.452, 2.421, 19.681], [2.231, 9.796, 23.75], [7.72, 1.228, 17.864], [0.482, 4.869, 21.93], [0.476, 2.146, 21.734], [2.231, 4.547, 23.748], [9.229, 7.352, 23.688], [7.478, 7.397, 21.734], [0.592, 9.964, 16.79], [1.308, 1.051, 15.796], [5.728, 7.354, 23.688], [9.23, 4.543, 23.742], [0.35, 5.656, 18.307], [2.233, 0.734, 22.222], [7.033, 1.313, 15.867], [5.73, 2.105, 23.691], [5.73, 5.984, 22.217], [9.253, 6.541, 20.147], [7.952, 5.923, 18.055], [6.952, 8.681, 14.474], [2.665, 5.274, 18.289], [7.48, 10.121, 21.93], [5.73, 0.734, 22.221], [9.231, 9.792, 23.742], [5.731, 4.546, 23.745], [7.368, 7.242, 19.59], [3.978, 7.395, 21.731], [9.309, 3.632, 19.423], [5.693, 10.07, 15.828], [0.236, 1.456, 18.011], [5.817, 5.814, 20.008], [3.98, 4.868, 21.931], [3.98, 8.646, 23.318], [9.302, 4.06, 16.711], [8.114, 8.618, 18.252], [7.481, 3.398, 23.319], [3.813, 2.066, 19.171], [0.585, 7.408, 19.624], [3.98, 10.119, 21.932], [2.265, 8.767, 20.067], [7.424, 2.103, 19.614], [4.055, 7.925, 19.593], [9.232, 0.734, 22.219], [0.484, 10.12, 21.932], [2.231, 5.983, 22.218], [7.48, 4.87, 21.929], [-0.058, 9.293, 19.226], [8.946, 1.972, 15.664], [2.226, 6.178, 20.079], [1.605, 7.808, 17.778], [9.604, 5.554, 14.119], [9.231, 2.102, 23.691], [0.479, 7.395, 21.734], [4.387, 4.101, 18.97], [0.741, 7.538, 14.809], [1.966, 7.301, 16.078], [5.606, 1.307, 19.99], [6.37, 2.839, 14.774], [0.628, 2.921, 15.666], [2.752, 1.202, 17.615], [9.81, 2.977, 15.949], [5.631, 4.607, 19.317], [8.641, 8.013, 13.674], [5.894, 8.517, 19.832], [5.14, 1.589, 17.199], [4.107, 6.595, 18.21], [4.141, 6.812, 11.809], [9.286, 4.924, 18.18], [5.318, 7.194, 12.464], [8.275, 9.761, 16.258], [4.284, 10.663, 16.637], [7.77, 8.637, 16.916], [3.855, 9.55, 18.052], [0.326, 4.075, 11.664], [10.073, 6.97, 13.614], [4.902, 3.522, 12.593], [2.345, 5.623, 16.334], [3.23, 10.995, 15.331]]}, "run_times": ["melt and quench of 2 cells with the learned potential PET-MAD, 64 runs (168 atoms): 3,073 to 8,856 s each on 4 vCPUs (AMD EPYC, Intel Xeon).", "r²SCAN relaxation, 128 runs (168 atoms): 133 to 904 s each on 16 vCPUs (AMD EPYC, Intel Xeon).", "HSE06 single point, 4 runs (168 atoms): 426 to 1,150 s each on 16 vCPUs (AMD EPYC, Intel Xeon)."]}